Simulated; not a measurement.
{"series": "Monolayers with Ge on the site of a cation beside H as an adatom", "what_changes": "the host", "about": "These values are gathered from the members' own records, and the series may have further members that aren't given here. A pair of members is compared in the methods that have both. The methods disagree on it if two put it in opposite orders, each by more than any stated margin, and it's otherwise too close to tell if one is within that margin. Signs are counted likewise. A percentage is null where the mean size is within the margin. Agreement between methods doesn't show that they're right.", "quantities": [{"quantity": "the neutral defect's formation energy, with every element from its own phase, in eV", "methods_and_checks": ["Plane-wave DFT, of single defects or pairs in free-standing monolayers, in cells of 72 to 252 sites at Γ, with no spin–orbit coupling. Each charge's lowest shape and spin was searched for, and charged cells are corrected to a lone defect. HSE06, r²SCAN+rVV10 and rev-vdW-DF2 are relaxed on their own lattices. The screened hybrid, whose exact exchange follows the sheet's screening, is a single point on HSE06's structure. X_Y is X on a site of Y, v a vacancy, ad an adatom and i an interstitial. The levels missed their lab check, by about 15% of the gap against 12 that were measured on substrates, and ordered those no better than chance. HSE06's type of doping was right in 24 of 26 cases. No formation energy was checked against a measurement."], "members": [{"member": "Ge_B–H_ad in h-BN", "note": "The defect bends or strains the whole cell, so its energies depend on the cell's size, and a substrate would change them.", "HSE06": 3.54, "r²SCAN+rVV10": 3.5, "rev-vdW-DF2": 3.55}, {"member": "Ge_In–H_ad in InSe", "note": "At the charge 0 the same atoms were 0.2 eV lower as another defect, in HSE06, which isn't counted.", "HSE06": 1.97, "r²SCAN+rVV10": 2.04, "rev-vdW-DF2": 1.58}, {"member": "Ge_Sn–H_ad in SnS₂", "HSE06": 1.24, "r²SCAN+rVV10": 1.3, "rev-vdW-DF2": 0.98}, {"member": "Ge_Sn–H_ad in SnSe₂", "note": "In rev-vdW-DF2 a carrier spreads over the cell, unlike in HSE06.", "HSE06": 1.25, "r²SCAN+rVV10": 1.28, "rev-vdW-DF2": 0.92}, {"member": "Ge_Ga–H_ad in GaSe", "note": "At the charge 0 the same atoms were 0.2 eV lower as another defect, in HSE06, which isn't counted.", "HSE06": 2.01, "r²SCAN+rVV10": 2.01, "rev-vdW-DF2": 1.72}, {"member": "Ge_Ga–H_ad in GaS", "HSE06": 1.94, "r²SCAN+rVV10": 1.95, "rev-vdW-DF2": 1.66}, {"member": "Ge_Sn–H_ad in SnO", "note": "At the charge 0, r²SCAN+rVV10 has another shape or spin than HSE06, and rev-vdW-DF2 starts from that.", "HSE06": 1.38, "r²SCAN+rVV10": 1.68, "rev-vdW-DF2": 1.74}], "agreement": {"margin": 0.1, "all methods": {"on_each_member's_sign": {"agree": 7, "disagree": 0}, "on_each_pair's_order": {"agree": 14, "disagree": 1, "too_close_to_tell": 6}}, "r²SCAN+rVV10 against HSE06": {"on_each_member's_sign": {"agree": 7, "disagree": 0}, "on_each_pair's_order": {"agree": 17, "disagree": 0, "too_close_to_tell": 4}, "mean_difference": 0.0614, "mean_absolute_difference_as_percent_of_the_mean_size": 3.8, "mean_absolute_difference_in_changes_between_members_as_percent_of_their_mean_size": 13.4}, "rev-vdW-DF2 against HSE06": {"on_each_member's_sign": {"agree": 7, "disagree": 0}, "on_each_pair's_order": {"agree": 14, "disagree": 1, "too_close_to_tell": 6}, "mean_difference": -0.169, "mean_absolute_difference_as_percent_of_the_mean_size": 14.4, "mean_absolute_difference_in_changes_between_members_as_percent_of_their_mean_size": 32.9}}}, {"quantity": "the (+1/0) level, in eV above the middle of each method's own gap", "methods_and_checks": ["Plane-wave DFT, of single defects or pairs in free-standing monolayers, in cells of 72 to 252 sites at Γ, with no spin–orbit coupling. Each charge's lowest shape and spin was searched for, and charged cells are corrected to a lone defect. HSE06, r²SCAN+rVV10 and rev-vdW-DF2 are relaxed on their own lattices. The screened hybrid, whose exact exchange follows the sheet's screening, is a single point on HSE06's structure. X_Y is X on a site of Y, v a vacancy, ad an adatom and i an interstitial. The levels missed their lab check, by about 15% of the gap against 12 that were measured on substrates, and ordered those no better than chance. HSE06's type of doping was right in 24 of 26 cases. No formation energy was checked against a measurement."], "members": [{"member": "Ge_B–H_ad in h-BN", "note": "HSE06's gap is 5.67 eV.", "HSE06": -3.33, "screened hybrid": -3.15, "r²SCAN+rVV10": -3.55, "rev-vdW-DF2": -3.01}, {"member": "Ge_In–H_ad in InSe", "note": "HSE06's gap is 2.27 eV. At the charge 0 the same atoms were 0.2 eV lower as another defect, in HSE06, which isn't counted.", "HSE06": -0.54, "screened hybrid": -0.51, "r²SCAN+rVV10": -0.62, "rev-vdW-DF2": -0.58}, {"member": "Ge_Sn–H_ad in SnS₂", "note": "HSE06's gap is 2.52 eV.", "HSE06": 0.54, "screened hybrid": 0.49, "r²SCAN+rVV10": 0.38, "rev-vdW-DF2": 0.27}, {"member": "Ge_Sn–H_ad in SnSe₂", "note": "HSE06's gap is 1.52 eV. In rev-vdW-DF2 a carrier spreads over the cell, unlike in HSE06.", "HSE06": 0.3, "screened hybrid": 0.26, "r²SCAN+rVV10": 0.15, "rev-vdW-DF2": 0.02}, {"member": "Ge_Ga–H_ad in GaSe", "note": "HSE06's gap is 2.85 eV. At the charge 0 the same atoms were 0.2 eV lower as another defect, in HSE06, which isn't counted.", "HSE06": -1.12, "screened hybrid": -1.11, "r²SCAN+rVV10": -1.2, "rev-vdW-DF2": -1.02}, {"member": "Ge_Ga–H_ad in GaS", "note": "HSE06's gap is 3.24 eV. In HSE06 the charge +1 is never the lowest (negative U).", "HSE06": -1.14, "screened hybrid": -1.13, "r²SCAN+rVV10": -1.21, "rev-vdW-DF2": -1.22}, {"member": "Ge_Sn–H_ad in SnO", "note": "HSE06's gap is 3.99 eV. At the charge 0, r²SCAN+rVV10 has another shape or spin than HSE06, and rev-vdW-DF2 starts from that. In HSE06 the charge 0 is never the lowest (negative U).", "HSE06": 0.72, "screened hybrid": 0.75, "r²SCAN+rVV10": 0.71, "rev-vdW-DF2": 0.75}], "agreement": {"margin": 0.1, "all methods": {"on_each_member's_sign": {"agree": 6, "disagree": 0, "too_close_to_tell": 1}, "on_each_pair's_order": {"agree": 20, "disagree": 0, "too_close_to_tell": 1}}, "screened hybrid against HSE06": {"on_each_member's_sign": {"agree": 7, "disagree": 0}, "on_each_pair's_order": {"agree": 20, "disagree": 0, "too_close_to_tell": 1}, "mean_difference": 0.0243, "mean_absolute_difference_as_percent_of_the_mean_size": 4.6, "mean_absolute_difference_in_changes_between_members_as_percent_of_their_mean_size": 5.0}, "r²SCAN+rVV10 against HSE06": {"on_each_member's_sign": {"agree": 7, "disagree": 0}, "on_each_pair's_order": {"agree": 20, "disagree": 0, "too_close_to_tell": 1}, "mean_difference": -0.11, "mean_absolute_difference_as_percent_of_the_mean_size": 10.0, "mean_absolute_difference_in_changes_between_members_as_percent_of_their_mean_size": 5.2}, "rev-vdW-DF2 against HSE06": {"on_each_member's_sign": {"agree": 6, "disagree": 0, "too_close_to_tell": 1}, "on_each_pair's_order": {"agree": 20, "disagree": 0, "too_close_to_tell": 1}, "mean_difference": -0.0314, "mean_absolute_difference_as_percent_of_the_mean_size": 14.6, "mean_absolute_difference_in_changes_between_members_as_percent_of_their_mean_size": 15.7}}}, {"quantity": "the (0/-1) level, in eV above the middle of each method's own gap", "methods_and_checks": ["Plane-wave DFT, of single defects or pairs in free-standing monolayers, in cells of 72 to 252 sites at Γ, with no spin–orbit coupling. Each charge's lowest shape and spin was searched for, and charged cells are corrected to a lone defect. HSE06, r²SCAN+rVV10 and rev-vdW-DF2 are relaxed on their own lattices. The screened hybrid, whose exact exchange follows the sheet's screening, is a single point on HSE06's structure. X_Y is X on a site of Y, v a vacancy, ad an adatom and i an interstitial. The levels missed their lab check, by about 15% of the gap against 12 that were measured on substrates, and ordered those no better than chance. HSE06's type of doping was right in 24 of 26 cases. No formation energy was checked against a measurement."], "members": [{"member": "Ge_B–H_ad in h-BN", "note": "HSE06's gap is 5.67 eV.", "HSE06": 2.93, "screened hybrid": 3.16, "r²SCAN+rVV10": 2.53, "rev-vdW-DF2": 2.41}, {"member": "Ge_In–H_ad in InSe", "note": "HSE06's gap is 2.27 eV. At the charge -1 the carrier is lower when spread over the cell in HSE06, where a higher state that holds it is counted. At the charge 0 the same atoms were 0.2 eV lower as another defect, in HSE06, which isn't counted. At the charge -1 the same atoms were 0.6 eV lower as another defect, in r²SCAN+rVV10's rough search, which isn't counted. In HSE06 the charge -1 is never the lowest (negative U).", "HSE06": 1.68, "screened hybrid": 1.65, "r²SCAN+rVV10": 1.56, "rev-vdW-DF2": 1.56}, {"member": "Ge_Sn–H_ad in SnS₂", "note": "HSE06's gap is 2.52 eV.", "HSE06": 0.95, "screened hybrid": 0.99, "r²SCAN+rVV10": 0.91, "rev-vdW-DF2": 0.74}, {"member": "Ge_Sn–H_ad in SnSe₂", "note": "HSE06's gap is 1.52 eV. In rev-vdW-DF2 a carrier spreads over the cell, unlike in HSE06.", "HSE06": 0.68, "screened hybrid": 0.71, "r²SCAN+rVV10": 0.62, "rev-vdW-DF2": 0.48}, {"member": "Ge_Ga–H_ad in GaSe", "note": "HSE06's gap is 2.85 eV. At the charge 0 the same atoms were 0.2 eV lower as another defect, in HSE06, which isn't counted. At the charge -1 the same atoms were 0.5 eV lower as another defect, in r²SCAN+rVV10's rough search, which isn't counted.", "HSE06": 1.57, "screened hybrid": 1.54, "r²SCAN+rVV10": 1.44}, {"member": "Ge_Ga–H_ad in GaS", "note": "HSE06's gap is 3.24 eV. At the charge -1 the same atoms were 0.2 eV lower as another defect, in r²SCAN+rVV10's rough search, which isn't counted.", "HSE06": 1.7, "screened hybrid": 1.67, "r²SCAN+rVV10": 1.59, "rev-vdW-DF2": 1.58}, {"member": "Ge_Sn–H_ad in SnO", "note": "HSE06's gap is 3.99 eV. At the charge 0, r²SCAN+rVV10 has another shape or spin than HSE06, and rev-vdW-DF2 starts from that. In HSE06 the charge 0 is never the lowest (negative U).", "HSE06": -0.14, "screened hybrid": -0.17, "r²SCAN+rVV10": -0.29, "rev-vdW-DF2": -0.43}], "agreement": {"margin": 0.1, "all methods": {"on_each_member's_sign": {"agree": 7, "disagree": 0}, "on_each_pair's_order": {"agree": 20, "disagree": 0, "too_close_to_tell": 1}}, "screened hybrid against HSE06": {"on_each_member's_sign": {"agree": 7, "disagree": 0}, "on_each_pair's_order": {"agree": 20, "disagree": 0, "too_close_to_tell": 1}, "mean_difference": 0.0257, "mean_absolute_difference_as_percent_of_the_mean_size": 4.4, "mean_absolute_difference_in_changes_between_members_as_percent_of_their_mean_size": 8.2}, "r²SCAN+rVV10 against HSE06": {"on_each_member's_sign": {"agree": 7, "disagree": 0}, "on_each_pair's_order": {"agree": 20, "disagree": 0, "too_close_to_tell": 1}, "mean_difference": -0.144, "mean_absolute_difference_as_percent_of_the_mean_size": 10.5, "mean_absolute_difference_in_changes_between_members_as_percent_of_their_mean_size": 10.7}, "rev-vdW-DF2 against HSE06": {"on_each_member's_sign": {"agree": 6, "disagree": 0}, "on_each_pair's_order": {"agree": 14, "disagree": 0, "too_close_to_tell": 1}, "mean_difference": -0.243, "mean_absolute_difference_as_percent_of_the_mean_size": 18.1, "mean_absolute_difference_in_changes_between_members_as_percent_of_their_mean_size": 13.2}}}]}